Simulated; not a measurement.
{"formula": "ThRu2Si2", "space_group": "I4/mmm", "property": "dilute substitutional solute", "of": {"solute": "Ga"}, "method": {"name": "r²SCAN supercell, relaxed in a fixed cell and corrected for its strain", "program": "dft", "known_error": "In pure non-magnetic metals, plain r²SCAN missed 22 measured heats of solution by 0.13 eV on average and up to 0.5, 32 changes of volume by 0.6 Å³ and up to 3.8, with transition metals' the worst, and 18 bindings with a vacancy by 0.07 eV and up to 0.2, and all three heats at saturation were 0.3 to 0.7 eV too high; no compound was checked."}, "notes": ["One atom of Ga took the place of one of Si or Ru or Th in a supercell of 50 atoms that repeats every 9.4 Å, and the atoms were relaxed in the fixed cell. Each of three unlike sites was calculated.", "The values leave out spin–orbit coupling."], "caution": "Some of these results are doubtful; see the notes after them.", "structure": {"cell": {"a": 4.209, "c": 9.744}, "sites": [["Th", "2a", 0, 0, 0], ["Ru", "4d", 0, 0.5, 0.25], ["Si", "4e", 0, 0, 0.3664]], "relaxed_in": "r²SCAN", "starting_structure": "a calculated one from the Materials Project"}, "values": {"replaces": "Si", "heat_of_solution_from_its_element_eV": -0.89, "chemical_potential_of_the_replaced_atom_for_that_heat_from_its_element_eV": -1.94, "heat_of_solution_at_saturation_eV": -0.06, "change_of_volume_Å3_per_solute_atom": 2.6}, "ground_state": {"method": "r²SCAN", "program": "dft", "energy_above_hull_meV_per_atom": 0, "magnetic_order": "none"}, "notes_on_the_results": {"notes": ["Its heat of solution on Si is −0.89 eV, counted from α-Ga (space group Cmce), so dissolving it gives off heat. That is for the growth of the host that favours the solute most, with a chemical potential, counted from the element at 0 K, of −1.94 eV for Si, in equilibrium with elemental Ru and solid ThRu from the Materials Project. The heat would be 0.63 eV on Ru and 1.62 eV on Th, in the growth that favours each. So those differences needn't be site preferences. The Ga prefers the site of Si to that of Ru by 2.87 eV where the host is grown poorest in Si, the site of Ru to that of Si by 0.06 eV where it is poorest in Ru, and the site of Si to that of Th by 1.89 eV where it is poorest in Th. At saturation the heat on Si is −0.06 eV, with chemical potentials, counted from the elements at 0 K, of −0.66 eV for Ga and −1.76 eV for Si, in equilibrium with solid RuGa₂ from the Materials Project and solid Th₄Ru₇Ga₆ from Alexandria. That heat depends on how stable solid Th₄Ru₇Ga₆ really is, for which only a predicted structure was used. With little or no cost even then, it may dissolve far beyond the dilute limit, or form a compound that isn't listed.", "With the Ga on Si, relaxing moves the nearest atoms: 4 Ru by 0.05 Å outwards; 1 Si by 0.06 Å outwards. The Ga ends 0.09 Å off the site, and as nearest neighbours has 4 Ru at 2.48 Å and 1 Si at 2.57 Å. By the cell's stress and the host's bulk modulus, each atom of Ga would swell the crystal by 2.6 Å³, or 15% of a mean atom's volume. This state has no moments, and no run started with one on the solute.", "On Ru the Ga would change the volume by +0.5 Å³, and has 4 Si at 2.50 Å and 4 Ru at 2.94 Å. On Th it would change the volume by −5.8 Å³, ends 0.73 Å off the site, and has 2 Si at 2.68 Å and 4 Ru at 2.84 Å.", "No site between the atoms was calculated. Each cell was relaxed again after the Ga had been pushed 0.3 Å off its place, so that no symmetry could hold it. That lowered the cell's energy by 0.08 eV for the lone Ga on Th, and the results above are for that form. A lower form may still have been missed. Zero-point motion and the entropy of vibrations are left out."]}, "run_times": {"this_property": ["Choice of a supercell: 2 s on 16 vCPUs (Intel Xeon).", "r²SCAN single point, 3 runs (5 atoms, 1,800 k-points): 80 to 92 s each on 4 vCPUs (Intel Xeon), summing to 4.3 min.", "r²SCAN single point, 8 runs (50 atoms): from 42 s (18 k-points, spin-polarised) to 3.0 min (180 k-points) on 16 vCPUs, summing to 14 min.", "r²SCAN relaxation in a fixed cell, 10 runs (50 atoms, 18 k-points): from 16 s (4 steps) to 74 s (6 steps) on 16 vCPUs, summing to 6.7 min.", "Together these used 5.9 vCPU-hours.", "Its runs, timed or not, include those on the perfect crystal, but not any shared ones behind its elements' energies and its competing phases."]}}